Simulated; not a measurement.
{"formula": "V3Sb4", "space_group": "C2/m", "property": "orbital make-up of the electronic states", "method": {"name": "r²SCAN, with Löwdin's projections of the states", "program": "our DFT code", "known_error": "In our tests on 61 crystals, our DFT code and VASP agreed within 0.05 eV on a centre and 1 point on a share nine times in ten, but another choice of orbitals often changes a share by 10 to 60% of itself, and typically moves a centre by 0.1 eV, or by 0.3 for an early metal's d and 0.7 for a metal's p."}, "notes": ["Our DFT code projects the states on free atoms' orbitals, made orthogonal by Löwdin's method, and our own script averages over energy, so counts and shares are approximate.", "A shell's centre is the mean energy of the middle 80% of its filled states, over all its element's atoms, and its marks are the means around their 10% and 90% points. Its count includes its share of the bonds, so a formally empty shell has one too.", "Energies are from the Fermi level, and states are counted down to −17 eV. A shell may have gaps between its marks, so its centre is a mean and needn't be a level. Weight in a distant band can pull a mark far out, and the centre too.", "Densities of states are of both spins, and are converged to about 5%, except beside narrow peaks and in dips. Those at the Fermi level are averaged over about 0.1 eV, so beside a steep edge they take in its tail.", "The rest of the states lies in shells that aren't named, such as most elements' outer s, or in no orbital, as between the atoms. Most metals' empty p shells aren't projected on, so their neighbours' counts and shares take in part of that weight.", "These states are calculated without spin–orbit coupling, which would split Sb 5p.", "The remaining notes are on the crystal's structure and ground state.", "r²SCAN can give a metal moments that are too large, or that the real one lacks, and can choose the wrong order.", "r²SCAN's large moments on V made several metals' volumes over 5% too large in our tests."], "structure": {"cell": {"a": 12.82, "b": 4.362, "c": 5.543, "beta": 105.99}, "sites": [["V", "2a", 0, 0, 0], ["V", "4i", 0.2121, 0, 0.3652], ["Sb", "4i", 0.1784, 0, 0.8343], ["Sb", "4i", 0.4358, 0, 0.6782]], "relaxed_in": "r²SCAN", "starting_structure": "a calculated one from the Alexandria database"}, "values": {"filled_shells": {"V 3d": {"electrons_per_atom": 4.0, "centre_eV": -1.81, "lower_mark_eV": -4.2, "upper_mark_eV": -0.8}, "Sb 5s": {"electrons_per_atom": 1.7, "centre_eV": -9.93, "lower_mark_eV": -11.8, "upper_mark_eV": -6.1}, "Sb 5p": {"electrons_per_atom": 3.5, "centre_eV": -3.55, "lower_mark_eV": -6.6, "upper_mark_eV": -1.4}}, "states_at_the_fermi_level_per_eV_per_atom": 0.2, "mean_states_per_eV_per_atom_in_ranges_from_the_fermi_level": {"−1.5 to 0 eV": 0.72, "−0.3 to 0 eV": 0.22, "0 to 0.3 eV": 0.23, "0 to 1.5 eV": 0.79}, "shares_at_the_fermi_level_percent": {"V 3d": 59, "Sb 5p": 29, "Sb 5s": 5, "the rest": 6}, "states_at_the_fermi_level_per_eV_per_atom_of_its_element": {"V 3d": 0.28, "Sb 5s": 0.019, "Sb 5p": 0.1}}, "ground_state": {"method": "r²SCAN", "program": "our DFT code", "energy_above_hull_meV_per_atom": 0, "magnetic_order": "antiferromagnetic"}, "notes_on_the_results": {"notes": ["Within 1.5 eV of the Fermi level the density of states, per eV and atom and averaged over about 0.1 eV, is highest (1.49) at −1.40 eV. It stays above half of that from −1.78 to −0.78 eV, which reaches beyond those 1.5 eV. Within 1.5 eV of the Fermi level it is lowest (0.13) at −0.35 eV."]}, "run_times": {"this_property": ["Our DFT code, r²SCAN single point with density of states (14 atoms, 324 k-points, 1,792-point k-mesh for the density of states, spin-polarised): 7.5 min on 16 vCPUs (AMD EPYC)."]}}